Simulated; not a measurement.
{"formula": "Sn4SbAsSe2", "space_group": "P2/m", "property": "plasma frequency and Fermi velocity", "method": {"name": "r²SCAN+rVV10", "program": "The DFT code and BoltzTraP2 26.3.1", "known_error": "In our tests on 28 metals, its plasma frequencies missed the measured ones by 13% in the median and were mostly too high, most of all in the magnets Fe and FeSn, at 1.7 and 2.6 times the measured."}, "notes": ["BoltzTraP2 interpolated the bands from 5590 irreducible k-points. The sums over the Fermi surface are at 300 K, without spin–orbit coupling. The plasma frequency is Drude's, unscreened. All electrons are taken to have one mean free path λ, which isn't calculated. Correlations that make electrons heavier are left out."], "structure": {"cell": {"a": 7.315, "b": 4.155, "c": 7.28, "beta": 109.04}, "sites": [["Sn", "2m", 0.2412, 0, 0.7385], ["Sn", "2n", 0.2455, 0.5, 0.2576], ["Sb", "1a", 0, 0, 0], ["As", "1f", 0, 0.5, 0.5], ["Se", "1e", 0.5, 0.5, 0], ["Se", "1g", 0.5, 0, 0.5]], "relaxed_in": "r²SCAN+rVV10", "starting_structure": "a calculated one from the Alexandria database"}, "values": {"plasma_frequency_eV": 5.69, "rms_fermi_velocity_1e5_m_per_s": 7.43, "resistivity_times_mean_free_path_1e-16_ohm_m2": 12.3, "lowest_plasma_frequency_eV": 5.53, "highest_plasma_frequency_eV": 5.78, "resistivity_times_mean_free_path_along_best_axis_1e-16_ohm_m2": 12.0, "resistivity_times_mean_free_path_along_worst_axis_1e-16_ohm_m2": 13.1}, "ground_state": {"method": "r²SCAN+rVV10", "program": "dft", "energy_above_hull_meV_per_atom": 83, "magnetic_order": "none"}, "notes_on_the_results": {"notes": ["The plasma frequency is 5.78 eV at 7° from c, 5.75 along b and 5.53 at 7° from the normal to the bc plane, with a root mean square of 5.69. On their own k-mesh, these sums have 0.59 states per eV and atom at the Fermi level.", "The resistivity times λ is 13.1 × 10⁻¹⁶ Ω m² at 12° from the normal to the bc plane and 12.0 across that direction, with a harmonic mean of 12.3."]}, "run_times": {"this_property": ["r²SCAN+rVV10 single point with band energies, 11 runs (8 atoms, 240 k-points): from 10 s (bands at 104 k-points) to 56 s (bands at 2,006 k-points) on 16 vCPUs (AMD EPYC), summing to 4.5 min.", "BoltzTraP2, band interpolation and Boltzmann transport, 4 runs (8 atoms, 4 bands): from 8 s (104 irreducible k-points) to 24 s (2,006 irreducible k-points) on 4 vCPUs (AMD EPYC), summing to 51 s.", "BoltzTraP2, band interpolation and Boltzmann transport (8 atoms, 4 bands, 5,590 irreducible k-points): 81 s on 32 vCPUs (AMD EPYC).", "Together these used 2.0 vCPU-hours."]}}